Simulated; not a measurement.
{"formula": "Bi3SeCl7", "space_group": "P3m1", "property": "effective masses", "method": {"name": "r²SCAN+rVV10 without spin–orbit coupling or phonons, as the bare bands' conductivity masses, averaged over each edge's carriers at 300 K", "program": "The DFT code and BoltzTraP2 26.3.1"}, "notes": ["A carrier's mass is the harmonic mean over directions.", "The distance to the next band is the least at one k-point, among the states within 0.1 eV of the edge.", "Spin–orbit coupling on its heavy atoms can change the masses markedly.", "The remaining notes are on the crystal's structure and ground state.", "Without spin–orbit coupling, the gap in r²SCAN+rVV10 of a compound of Pb, Bi or Po can be far wider than the real one, as it is in PbTe and Bi₂Te₃.", "With spin–orbit coupling a gap in r²SCAN+rVV10 is usually too narrow, so it needn't be nearer the real one than the gap without."], "caution": "Some of these results are doubtful; see the notes after them.", "values": {"electron_mass_mₑ": 0.56, "electron_masses_by_direction_mₑ": {"in the ab plane": 0.39, "along c": 5.3}, "electron_density_of_states_mass_mₑ": 0.85, "effective_density_of_conduction_states_at_300_K_per_cm3": 2e+19, "conduction_bottom_at": "A", "distance_to_the_next_conduction_band_eV": 0.55, "hole_mass_mₑ": 5.0, "hole_masses_by_direction_mₑ": {"in the ab plane": 3.8, "along c": 13}, "hole_density_of_states_mass_mₑ": 7.6, "effective_density_of_valence_states_at_300_K_per_cm3": 5.2e+20, "valence_top_at": "H", "distance_to_the_next_valence_band_eV": 0.13}, "structure": {"cell": {"a": 8.029, "c": 6.048}, "sites": [["Bi", "3d", 0.1632, 0.8368, 0], ["Se", "1a", 0, 0, 0.2746], ["Cl", "1b", "1/3", "2/3", 0.7179], ["Cl", "3d", 0.4957, 0.5043, 0.243], ["Cl", "3d", 0.8366, 0.1634, 0.7471]], "relaxed_in": "r²SCAN+rVV10", "starting_structure": "a calculated one from the Alexandria database"}, "ground_state": {"method": "r²SCAN+rVV10", "program": "dft", "energy_above_hull_meV_per_atom": 40, "magnetic_order": "none"}, "notes_on_the_results": {"on_the_method": {"known_error": "We have no test on bands as narrow as its holes', whose masses depend strongly on the functional, and whose real carriers often hop as small polarons."}}, "run_times": {"this_property": ["r²SCAN+rVV10 single point with band energies (11 atoms, 36 k-points, bands at 26 k-points): 14 s on 4 vCPUs (Intel Xeon).", "r²SCAN+rVV10 single point with band energies, 4 runs (11 atoms, 36 k-points): from 10 s (bands at 120 k-points) to 30 s (bands at 169 k-points) on 16 vCPUs, summing to 78 s.", "BoltzTraP2, band interpolation and Boltzmann transport (11 atoms, 4 bands, 275 irreducible k-points): 5 s on 4 vCPUs (AMD EPYC).", "Together these used 22 vCPU-minutes."]}}